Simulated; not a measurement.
{"formula": "Zr3AgN", "space_group": "Cmcm", "property": "Bader charges", "method": {"name": "r²SCAN, with Bader's analysis of the density", "program": "our DFT code", "known_error": "In our tests on over 100 crystals, our DFT code's and VASP's mean charges of an element differed by 0.01 e in the median, and by about 0.3 e at most, in perchlorates, where our DFT code's match a calculation with all the electrons."}, "notes": ["Sites are numbered by element in the order of the structure's list, and are given only where an element's atoms differ by 0.05 e or more.", "A Bader charge is not an oxidation state: in a salt it's usually smaller, and in an alloy it also counts how the atoms share the space.", "Our own script averages the atoms' charges, and gives any maximum of the density on a bond between two like atoms of a non-metal or metalloid to those atoms.", "Electrons between the atoms, as in an electride, count as an atom's unless the density has a maximum there."], "structure": {"cell": {"a": 3.342, "b": 11.696, "c": 9.062}, "sites": [["Zr", "4c", 0, 0.0461, 0.25], ["Zr", "8f", 0, 0.3768, 0.0473], ["Ag", "4c", 0, 0.7494, 0.25], ["N", "4a", 0, 0, 0]], "relaxed_in": "r²SCAN", "starting_structure": "a calculated one from the Alexandria database"}, "values": {"mean_charges_e": {"Zr": 1.27, "Ag": -1.79, "N": -2.01}, "charges_of_unlike_sites_e": {"Zr1": 1.12, "Zr2": 1.34}, "mean_basin_volumes_Å3": {"Zr": 16.4, "Ag": 26.7, "N": 12.7}}, "ground_state": {"method": "r²SCAN", "program": "our DFT code", "energy_above_hull_meV_per_atom": 0, "magnetic_order": "none"}, "run_times": {"this_property": ["Our DFT code, r²SCAN single point with Bader charges (10 atoms, 576 k-points): 40 s on 4 vCPUs (AMD EPYC)."]}}